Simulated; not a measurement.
{"formula": "Ni8Rh6Pt", "space_group": "P-1", "property": "Bader charges", "method": {"name": "r²SCAN, with Bader's analysis of the density", "program": "our DFT code", "known_error": "In our tests on over 100 crystals, our DFT code's and VASP's mean charges of an element differed by 0.01 e in the median, and by about 0.3 e at most, in perchlorates, where our DFT code's match a calculation with all the electrons."}, "notes": ["Sites are numbered by element in the order of the structure's list, and are given only where an element's atoms differ by 0.05 e or more.", "A Bader charge is not an oxidation state: in a salt it's usually smaller, and in an alloy it also counts how the atoms share the space.", "Our own script averages the atoms' charges, and gives any maximum of the density on a bond between two like atoms of a non-metal or metalloid to those atoms.", "Electrons between the atoms, as in an electride, count as an atom's unless the density has a maximum there.", "The values leave out spin–orbit coupling.", "The remaining notes are on the crystal's structure and ground state.", "The magnetic orders were compared without spin–orbit coupling, which is strong on Rh, and can change which is lowest.", "r²SCAN can give a metal moments that are too large, or that the real one lacks, and can choose the wrong order."], "structure": {"cell": {"a": 4.512, "b": 6.866, "c": 6.868, "alpha": 73.58, "beta": 71.15, "gamma": 70.9}, "sites": [["Ni", "2i", 0.0001, 0.6669, 0.6669], ["Ni", "2i", 0.397, 0.0029, 0.2006], ["Ni", "2i", 0.4019, 0.3355, 0.5316], ["Ni", "2i", 0.4023, 0.6686, 0.8611], ["Rh", "2i", 0.2024, 0.6557, 0.2762], ["Rh", "2i", 0.2066, 0.9973, 0.5948], ["Rh", "2i", 0.209, 0.3372, 0.9333], ["Pt", "1a", 0, 0, 0]], "relaxed_in": "r²SCAN", "starting_structure": "a calculated one from the Alexandria database"}, "values": {"mean_charges_e": {"Ni": 0.19, "Rh": -0.16, "Pt": -0.5}, "charges_of_unlike_sites_e": {"Ni1": 0.17, "Ni2": 0.22, "Ni3": 0.16, "Ni4": 0.2}, "mean_basin_volumes_Å3": {"Ni": 10.6, "Rh": 14.3, "Pt": 16.1}}, "ground_state": {"method": "r²SCAN", "program": "our DFT code", "energy_above_hull_meV_per_atom": 29, "magnetic_order": "ferromagnetic"}, "run_times": {"this_property": ["Our DFT code, r²SCAN single point with Bader charges (15 atoms, 539 k-points, spin-polarised): 4.6 min on 16 vCPUs (Intel Xeon)."]}}